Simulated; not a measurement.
{"formula": "YbIn", "space_group": "Pm-3m", "property": "phonon spectrum", "method": {"name": "harmonic phonons by finite displacements in r²SCAN", "program": "The DFT code for the forces and phonopy 4.13 for the interpolation, with our own scripts for the force constants and sums", "known_error": "In our tests on crystals that r²SCAN makes metals without moments, the entropy at 298 K was typically 2% from the measured one and at worst 13% too low (13 crystals), the highest optical frequency at Γ, without any longitudinal shift, typically 4% and at worst 14% (14), and the zone's boundary wasn't tested."}, "notes": ["The force constants are from frozen waves at 6 distinct wavevectors, on a superlattice that is at least 13 Å across.", "The electrons are smeared by 0.15 eV, which weakens any anomaly that comes from the Fermi surface.", "The sums over the modes are given whether or not the crystal survives to each temperature, and leave out anharmonicity, thermal expansion and the electrons' part.", "The k-points can move a metal's low modes far: in our tests a denser mesh raised one by half in one metal, and made a large imaginary one real in another.", "An instability that the Fermi surface causes between the calculated wavevectors could be missed, as could a weak one to a uniform strain.", "The Debye temperature is that of a Debye spectrum with the same mean frequency, and can lie far from the usual one, which rests on the sound waves.", "The dispersion's lines are in the reciprocal axes of the conventional cell, and run from Γ up to the wave that doubles the primitive cell. A point with * is interpolated, which is least sure for the lowest branches, and can make a real mode imaginary.", "The values leave out spin–orbit coupling.", "The remaining notes are on the crystal's structure and ground state.", "r²SCAN binds trivalent Yb too weakly, by about 0.6 eV for each Yb atom beyond its usual error, and divalent YbCl₂ by 0.4, in our tests against measurement. It also puts Yb's filled 4f levels too high, which narrows the gap of a compound of divalent Yb or closes it."], "caution": "The crystal's structure or ground state is in some doubt; see the notes after the results.", "structure": {"cell": {"a": 3.772}, "sites": [["Yb", "1a", 0, 0, 0], ["In", "1b", 0.5, 0.5, 0.5]], "relaxed_in": "r²SCAN", "starting_structure": "a measured one from the Crystallography Open Database"}, "values": {"has_imaginary_modes": false, "highest_frequency_cm-1": 125, "optical_frequencies_at_gamma_cm-1": [111, 111, 111], "frequencies_at_zone_boundary_cm-1": {"M": [27, 27, 62, 95, 125, 125], "X": [74, 74, 87, 89, 92, 92], "R": [84, 84, 84, 93, 93, 93]}, "dispersion_cm-1": {"(ζ, 0, 0)": {"ζ = 0": [0, 0, 0, 111, 111, 111], "ζ = 1/8*": [24, 24, 27, 109, 109, 111], "ζ = 1/4*": [47, 47, 51, 104, 104, 108], "ζ = 3/8*": [65, 65, 71, 97, 97, 101], "ζ = 1/2": [74, 74, 87, 89, 92, 92]}, "(ζ, ζ, 0)": {"ζ = 0": [0, 0, 0, 111, 111, 111], "ζ = 1/8*": [15, 34, 48, 104, 107, 113], "ζ = 1/4": [25, 58, 80, 92, 99, 119], "ζ = 3/8*": [28, 51, 64, 95, 116, 124], "ζ = 1/2": [27, 27, 62, 95, 125, 125]}, "(ζ, ζ, ζ)": {"ζ = 0": [0, 0, 0, 111, 111, 111], "ζ = 1/8*": [29, 29, 60, 99, 111, 111], "ζ = 1/4*": [53, 53, 65, 105, 111, 111], "ζ = 3/8*": [57, 71, 71, 104, 104, 112], "ζ = 1/2": [84, 84, 84, 93, 93, 93]}}, "density_of_states": {"bin_width_cm-1": 10, "percent_of_modes": [0, 0, 2, 8, 8, 9, 11, 11, 1, 17, 12, 18, 4]}, "mean_frequency_cm-1": 81, "mean_frequency_by_element_cm-1": {"Yb": 74, "In": 88}, "debye_temperature_of_the_mean_frequency_K": 156, "widest_gap_cm-1": 0, "zero_point_energy_meV_per_atom": 15.1, "vibrational_free_energy_meV_per_atom": {"50 K": 13, "100 K": 4, "200 K": -31, "298 K": -78, "600 K": -265, "1000 K": -575}, "vibrational_entropy_J_per_K_mol_atoms": {"50 K": 11.0, "100 K": 24.5, "200 K": 40.7, "298 K": 50.4, "600 K": 67.7, "1000 K": 80.4}, "isochoric_heat_capacity_J_per_K_mol_atoms": {"50 K": 16.0, "100 K": 22.1, "200 K": 24.2, "298 K": 24.6, "600 K": 24.9, "1000 K": 24.9}, "isochoric_specific_heat_at_298_K_J_per_g_K": 0.171, "mean_on_site_force_constant_N_per_m": {"Yb": 64, "In": 58}, "rms_displacement_along_one_axis_at_298_K_Å": {"Yb": 0.116, "In": 0.122}, "rms_displacement_along_one_axis_at_0_K_Å": {"Yb": 0.04, "In": 0.044}}, "ground_state": {"method": "r²SCAN", "program": "dft", "energy_above_hull_meV_per_atom": 0, "magnetic_order": "none"}, "notes_on_the_results": {"notes": ["The zone's boundary is listed only where a wave doubles the cell. The softest mode there has 53% of its kinetic energy on Yb and 47% on In. In moves furthest.", "The spectrum has no gap wider than 6 cm⁻¹.", "The remaining notes are on the crystal's structure and ground state.", "One compound that might be among its lowest competing phases, Yb₂₈In₁₁ (structure by analogy, space group Imm2, with 39 atoms in its primitive cell), went uncalculated, so the energy above the hull may be too low.", "Spin–orbit coupling takes the ground state's density of states at the Fermi level from 0.77 to 1.99 per eV per atom. So large a change may come from a sharp peak, and is then unreliable."]}, "run_times": {"this_property": ["r²SCAN single point (2 atoms, 6,912 k-points): 22 s on 4 vCPUs (Intel Xeon).", "r²SCAN single point, 7 runs: from 33 s (4 atoms, 3,456 k-points) to 3.2 min (8 atoms, 1,728 k-points) on 16 vCPUs (Intel Xeon), summing to 12 min.", "phonopy, phonon spectrum and thermal properties from given force constants (2 atoms): 2 s on 4 vCPUs (AMD EPYC).", "phonopy, phonon density of states from given force constants (2 atoms): 2 s on 4 vCPUs (AMD EPYC).", "phonopy, phonon dispersion from given force constants (2 atoms): 2 s on 4 vCPUs (AMD EPYC).", "Together these used 3.3 vCPU-hours."]}}